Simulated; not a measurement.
{"formula": "Ba4YPt3O12", "space_group": "C2/m", "property": "surface energy and work function", "of": {"face": "(0 1 0)", "termination": "2 O, with 2 O at 0.21 Å and Ba4YPt3O4 at 1.51 Å beneath it as cut"}, "method": {"name": "r²SCAN on a slab", "program": "dft", "known_error": "In our r²SCAN tests on four faces of Fe and Ni, work functions were 0.25 to 1.0 eV too low, and Fe's mean surface energy matched measurement; other magnets' are untested."}, "notes": ["The slab was started in the crystal's magnetic order, and no other was tried at the face.", "The surface stress is rough: in our test on one face of a metal, it went from 0.8 to 1.9 N/m with the mesh and the thickness.", "The cut isn't flat, but goes round some atoms.", "The cut breaks 23.2 Ba–O (2.79 to 3.29 Å) and 3.9 Pt–O (1.97 Å) bonds per nm², besides 3.9 Ba–O (3.49 Å) contacts, for the two new faces together.", "The slab is bare and stoichiometric. A learned potential (PET-OMat) chose its cut and starting positions, from which r²SCAN relaxed it. A reconstruction may have been missed, and no other thickness was tried.", "The values leave out spin–orbit coupling.", "The remaining notes are on the crystal's structure and ground state.", "Without a U, r²SCAN can turn an insulating oxide or halide with moments into a metal.", "r²SCAN can give a metal moments that are too large, or that the real one lacks, and can choose the wrong order."], "caution": "The crystal's structure or ground state is in some doubt; see the notes after the results.", "structure": {"cell": {"a": 10.168, "b": 5.848, "c": 11.058, "beta": 113.29}, "sites": [["Ba", "4i", 0.1308, 0, 0.3726], ["Ba", "4i", 0.2759, 0, 0.8643], ["Y", "2a", 0, 0, 0], ["Pt", "2d", 0, 0.5, 0.5], ["Pt", "4i", 0.4314, 0, 0.2336], ["O", "4i", 0.2361, 0, 0.0958], ["O", "4i", 0.3768, 0, 0.6061], ["O", "8j", 0.0101, 0.2581, 0.8594], ["O", "8j", 0.1128, 0.2773, 0.6452]], "relaxed_in": "r²SCAN", "starting_structure": "a guess, made by putting other elements into another crystal's structure, and relaxing or resizing it with learned potentials", "slab": {"atoms": 80, "thickness_A": 11.7, "surface_cell": {"a": 10.17, "b": 11.06, "gamma": 113.3}}}, "values": {"surface_energy_J_per_m2": 1.22, "work_function_eV": 5.1, "tensile_surface_stress_averaged_over_directions_N_per_m": -0.4, "outer_atoms_move_out_from_slab_middle_A": {"O": -0.45}}, "ground_state": {"method": "r²SCAN", "program": "dft", "energy_above_hull_meV_per_atom": 7, "magnetic_order": "ferromagnetic", "kind_of_order_is_decided_in_this_method": false}, "notes_on_the_results": {"notes": ["Another cut of this face gives 1.06 J/m².", "The remaining notes are on the crystal's structure and ground state.", "The magnetic order is undecided, since a rougher run with opposed spins, which are slight within the atomic spheres, ended near or below parallel spins and wasn't followed up.", "The ground state's Fermi level lies about 0.2 eV below a gap of about 2.3 eV, with 1 hole between them for every 20 atoms. A functional without exact exchange, or a high symmetry, can spread out a carrier that the real crystal traps."]}, "run_times": {"this_property": ["The learned potential PET-OMat, first guess at the structure, which DFT may not use (20 atoms): 10 s on 4 vCPUs (AMD EPYC).", "The learned potential PET-OMat, screening and relaxations of candidate slabs, 4 runs: from 85 s (at most 96 atoms, 1 face) to 7.9 min (at most 96 atoms, 15 faces) on 16 vCPUs (AMD EPYC), summing to 16 min.", "r²SCAN relaxation in a fixed cell, 4 runs (spin-polarised, cell with vacuum): from 4.3 min (80 atoms, 16 k-points, 6 steps) to 18 min (60 atoms, 28 k-points, 7 steps) on 16 vCPUs, summing to 33 min.", "r²SCAN single point, 10 runs (spin-polarised): from 2.6 min (20 atoms, 700 k-points) to 17 min (60 atoms, 60 k-points, cell with vacuum) on 16 vCPUs, summing to 67 min.", "r²SCAN single point with band energies (80 atoms, 30 k-points, bands at 14 k-points, spin-polarised, cell with vacuum): 6.3 min on 16 vCPUs (AMD EPYC).", "Together these used 33 vCPU-hours.", "These runs were for 4 cuts of its faces together."]}}